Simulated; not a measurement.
{"film": "amorphous In–Ga–Mg oxide (In:Ga:Mg = 1:1:1)", "defect": "one added H", "series": "Added H atoms in amorphous In–Ga–Mg oxide (In:Ga:Mg = 1:1:1), from site to site", "method": "Plane-wave PAW DFT in our DFT code, at the one k-point (¼, ¼, ¼) and at the film's own fixed lattice. r²SCAN found the structures, with the middle of a smooth cutoff at 330 eV in the searches and then at 540 eV. HSE06, DD-PBE0 and HISS are single points at those structures, at 510 eV. DD-PBE0 has 1/ε∞ = 0.3 of exact exchange, by the film's calculated ε∞, and HISS is a double range-separated hybrid. An even number of electrons was relaxed without spin, and then tested for a lower magnetic state in r²SCAN, but in the hybrids only at saddles with a narrow gap. \"HSE06, relaxed\" is no single point, but has each structure converged again in HSE06. At each charge DFT relaxed starting structures about the site, and for a full shell that stayed there a learned potential proposed more. The lowest form at the site was taken, which needn't be the lowest in the cell. Where hops were searched, it then settled, step by step, into any lower minimum that it reaches with its electrons kept, either over less than 0.2 eV or, if that minimum is no hop away, by a way no higher than its lowest hop. Values are for the settled form unless they say otherwise. H was searched throughout one sphere, of radius 3.5 Å about an O, so its forms lie at different places. At +1 it's a hydroxyl. At −1 it was searched as H⁻ on metal, and separately as a hydroxyl beside two electrons that metals trap within 4.2 Å of the H, and a level takes the lower of those in each method unless it says otherwise. That second search mostly began by drawing two metals together as the O between them made way, or by making room for a lone pair on any Sn, Sb or Ge. It had no learned potential, hops or settling, so how fast its form arises is unknown, and charge 0 wasn't started from it. A hop moves an O or H by over 1.5 Å to another site, or changes what an H is bonded to. It keeps any trapped electrons at every minimum and saddle on its way, and in r²SCAN has a barrier back of at least 0.15 eV. Its barrier is r²SCAN's highest saddle over the start, with no zero-point energy or correction for images. Where it has several, those within 0.1 eV of that one were tested too, and some lower ones, as where its prefactor is large. Its rate adds the waiting time over any of them that lengthens the wait by a quarter or more in some method. An untested one may still be the slowest. A rate is along that one way, and counts no time in any minimum but the start. A hop's end may fall further. A single hop may be undone, so these aren't the activation energies of diffusion. Climbing-image nudged elastic bands (NEBs) ran towards the likeliest neighbouring minima. A saddle was sought at each hump, and any that converged was relaxed down both sides, until saddles, or NEBs with no hump, joined the two ends, or a few rounds had run. The lowest hops found are given, with each sort of end in turn. Rates are from harmonic transition-state theory with quantum modes and no thermal expansion, times Skodje and Truhlar's tunnelling factor for a parabolic barrier. A prefactor is one saddle's rate divided by exp(−barrier/kT), so it includes the zero-point energy, which the barrier leaves out. Every method's rate has r²SCAN's prefactor, in which any other mode within 15 cm⁻¹ of zero counts as 15. The modes are the whole cell's, at the lower cutoff. Structures and charges are r²SCAN's. A metal counts as bonded to O and to H within 2.65 and 2.45 Å for In, 2.35 and 2.2 Å for Ga and 2.65 and 2.45 Å for Mg. A bond to O is broken or made if it passes that by 0.15 Å on both sides. Coordinates are in Å from the O, the vacant site, the H or the middle of two H.", "film's_making": "The film is modelled by 6 cubic and periodic cells of 154 atoms, with no surface and no hydrogen of their own. They're fully oxidised (In at +3, Ga at +3, Mg at +2), so no cation dopes them, and they have no carriers. A learned potential cooled each from a melt, at 30 K/ps from 1,900 to 700 K, at no pressure. Its cations began mixed at random, and cells so small can't show whether they would separate. r²SCAN relaxed the cells to zero pressure, though a cube keeps a shear stress, mostly of 1 to 2 GPa, and aged them: it put a vacancy (neutral, and +2) or a proton at each O, or a hydride beside each metal atom, relaxed, undid that and relaxed again, and kept forms that were over 0.04 eV lower with no O–O or metal–metal bond. A wider search can still find lower ones. A sputtered or ALD film isn't made so, and its structure may differ.", "known_errors": "A random sample of defects was repeated, across some tens of amorphous oxides of In or Sn with various other cations. At the same structures, 55 r²SCAN barriers differed in VASP by 0.04 eV (root mean square; 5% of their mean). Against the RPA at the same structures, 227 barriers differed by 14% of their mean in r²SCAN, 8% in HSE06, 7% in DD-PBE0 and 18% in HISS (root mean squares). On average r²SCAN's were 7% lower, and HISS's 7% higher. The following tests are of the same methods in amorphous In–Ga–Zn oxides, and not in this film. At 34 sites r²SCAN's search was repeated with twice the effort and another seed. Of their 50 lowest barriers, 37 stayed within 0.05 eV. The rest moved by a median of 24%, and three several-fold, mostly as the defect began in another form. At the full cutoff and with opposite finite differences, 12 hops' r²SCAN prefactors moved by 0.08 of a decade (root mean square; 20%), but the harmonic approximation itself wasn't tested. Converged again in cells eight times as large, in r²SCAN at the lower cutoff, 61 barriers moved by 0.10 eV (root mean square; 12% of their mean), and most where the defect rearranges the film widely. Nine more had saddles whose filled level lay over r²SCAN's conduction edge or within 0.3 eV of it, and at least four of those ionised. Even with their electrons kept at the defect, the nine fell by 25% on average (17% in HSE06 at those structures), and two by over 75%. ", "lab_check": "Nothing that this method gives for defects in this film has been checked against measurements. Against six measured amorphous oxides with Sn or Mg, HSE06's gaps were on average 31% too narrow, and HISS's and DD-PBE0's 12 and 15% off (root mean squares). What follows is of the same method in oxides of In, Ga and Zn alone. We found no measurement of single hops in a film, or of H⁻'s, so only H⁺'s long-range diffusion was tested. For H⁺ in crystalline In₂O₃, HSE06's diffusivity at 450 °C was 6 times the measured one, within our bar of 30 times, but its activation energy was 44% (0.21 eV) too high, which misses our bar of 25%. In amorphous InGaZnO₄, HSE06's diffusivity (a geometric mean of eight cells) was off from four measured ones by a factor of 12 (from the logarithms' root mean square), within the bar of 30, being about 12 times too low at 100 °C and 19 times too high at 400. Its activation energy was 54% (0.44 eV) over the slope through those four, which misses the bar of 25%, and the other methods' were 46 to 68% over. The search was widened after the first comparison, in which HSE06 had a factor of 14 and 61%. The four are from one study, by way of a later paper's figure, of films rich in H whose ratio we took to be 1:1:1, and don't lie on one line: deuterium's slope up to 200 °C is 0.89 eV, and H's from 300 °C is 1.29. In crystalline ZnO, where we set no bar as measured slopes disagree, HSE06's diffusivity at 300 °C was about 85 times two measured ones, which traps may lower. Models of films' anneals and transistors' drift that were built on like calculations have missed their tests against measurements.", "cell": {"atoms": "In22 Ga22 Mg22 O88", "side_Å": 12.33, "film's_density_g/cm³": 5.2}, "site": "cell 2, site 124, an O that was chosen at random, apart from its cell's others", "charges": [{"charge": "+1", "start": {"hydrogen_is": "a hydroxyl", "hydrogen": [{"nearest_O_Å": 0.994, "next_O_Å": 1.72, "between_those_O_Å": 2.67, "nearest_O's_metals": "Mg at 1.99 Å (5 O), In at 2.17 Å (5 O), In at 2.19 Å (6 O)", "Bader_charge_e": 0.62}]}, "search": "15 relaxations at neighbouring places, 33 NEBs and 42 saddles", "hops": [{"hop": "the proton moves to another O", "saddles_on_the_way": 2, "H_moves_Å": [2.7], "film's_change": {"furthest_move": "Mg by 2.27 Å", "move_over_0.5_Å": "2 Mg, 1 Ga, 2 In and 3 O", "bonds_broken": "2 In–O, 1 Ga–O and 5 Mg–O", "bonds_made": "1 In–O, 2 Ga–O and 4 Mg–O"}, "saddle": {"its_unstable_mode_moves_most": "H", "hydrogen": [{"nearest_O_Å": 0.985, "next_O_Å": 1.82, "between_those_O_Å": 2.55, "nearest_O's_metals": "Ga at 1.90 Å (5 O), Ga at 1.95 Å (4 O)", "Bader_charge_e": 0.62}], "atoms_within_3.5_Å_of_the_moving_H_xyz": "H 0.00 0.00 0.00; O -0.19 -0.96 0.06; O 1.63 0.83 0.03; Ga 1.59 -1.47 0.45; Ga -1.24 -1.42 -1.52; O -1.29 2.17 -0.17; Mg 0.63 2.53 -0.53; O -0.75 -0.21 -2.83; Mg -2.84 0.96 0.53; In 1.82 1.39 2.06; O -2.45 -0.87 1.68; O 2.54 -0.82 1.89; O -3.00 -0.97 -1.32; O -0.11 -2.75 -2.08; In -1.11 -2.52 2.13", "imaginary_wavenumber_cm⁻¹": 120}, "end": {"hydrogen_is": "a hydroxyl", "hydrogen": [{"nearest_O_Å": 1.022, "next_O_Å": 1.44, "between_those_O_Å": 2.45, "nearest_O's_metals": "Mg at 2.17 Å (5 O), In at 2.19 Å (5 O), In at 2.33 Å (6 O), In at 2.50 Å (5 O)", "Bader_charge_e": 0.63}]}, "end_over_the_start_eV": {"r²SCAN": -0.44, "HSE06": -0.61, "DD-PBE0": -0.65, "HISS": -0.68, "HSE06, relaxed": -0.58}, "barrier_eV": {"r²SCAN": 0.73, "HSE06": 0.68, "DD-PBE0": 0.69, "HISS": 0.74, "HSE06, relaxed": 0.7}, "barrier's_range_across_methods": {"eV": 0.07, "percent_of_their_mean": 9}, "repeats": [{"method": "Exact exchange with RPA correlation in our DFT code, on r²SCAN's orbitals, with a screening cutoff of 200 eV and at the same k-point and structures. The program warns of so coarse a mesh, but in one InGaZnO₄ cell a 2×2×2 one moved a level and two barriers by under 0.01 eV (about 1% of a barrier).", "barrier_eV": 0.68}], "zero-point_change_eV": 0.0, "rates": {"100 °C": {"prefactor_THz": 0.56, "log10_of_the_rate_per_second": {"r²SCAN": 1.8, "HSE06": 2.6, "DD-PBE0": 2.5, "HISS": 1.7, "HSE06, relaxed": 2.3}, "range_in_decades": 0.9, "H's_rate_over_D's": 1.0}, "250 °C": {"prefactor_THz": 0.56, "log10_of_the_rate_per_second": {"r²SCAN": 4.7, "HSE06": 5.2, "DD-PBE0": 5.1, "HISS": 4.6, "HSE06, relaxed": 5.0}, "range_in_decades": 0.6, "H's_rate_over_D's": 1.0}, "400 °C": {"prefactor_THz": 0.56, "log10_of_the_rate_per_second": {"r²SCAN": 6.3, "HSE06": 6.7, "DD-PBE0": 6.6, "HISS": 6.2, "HSE06, relaxed": 6.5}, "range_in_decades": 0.5, "H's_rate_over_D's": 1.0}}}, {"hop": "the proton moves to another O", "saddles_on_the_way": 2, "H_moves_Å": [2.3], "film's_change": {"furthest_move": "Mg by 2.22 Å", "move_over_0.5_Å": "3 Mg, 1 Ga, 1 In and 1 O", "bonds_broken": "1 In–O, 1 Ga–O and 5 Mg–O", "bonds_made": "1 In–O, 1 Ga–O and 5 Mg–O"}, "saddle": {"its_unstable_mode_moves_most": "H", "hydrogen": [{"nearest_O_Å": 1.167, "next_O_Å": 1.37, "between_those_O_Å": 2.51, "nearest_O's_metals": "Ga at 1.93 Å (4 O), Mg at 2.10 Å (5 O), In at 2.24 Å (5 O)", "Bader_charge_e": 0.61}], "atoms_within_3.5_Å_of_the_moving_H_xyz": "H 0.00 0.00 0.00; O 1.10 -0.36 0.11; O -1.17 0.70 -0.03; Mg 1.34 1.67 -0.37; O 0.74 1.83 1.70; Ga 1.43 -2.26 0.16; O -0.34 -2.72 0.27; In 1.73 0.03 2.22; Mg -1.25 1.74 1.87; Mg -2.89 -0.44 0.58; Ga -1.64 2.47 -0.55; O 1.75 0.97 -2.34; O -0.72 -1.43 -2.64; Ga -1.23 -2.65 -1.38; O 0.15 3.03 -1.18", "imaginary_wavenumber_cm⁻¹": 874}, "end": {"hydrogen_is": "a hydroxyl", "hydrogen": [{"nearest_O_Å": 0.973, "next_O_Å": 2.15, "between_those_O_Å": 3.0, "nearest_O's_metals": "Ga at 2.00 Å (5 O), Mg at 2.18 Å (5 O), Mg at 2.26 Å (5 O)", "Bader_charge_e": 0.6}]}, "end_over_the_start_eV": {"r²SCAN": -0.06, "HSE06": -0.12, "DD-PBE0": -0.14, "HISS": -0.15, "HSE06, relaxed": -0.09}, "barrier_eV": {"r²SCAN": 0.87, "HSE06": 0.81, "DD-PBE0": 0.81, "HISS": 0.85, "HSE06, relaxed": 0.83}, "barrier's_range_across_methods": {"eV": 0.07, "percent_of_their_mean": 8}, "zero-point_change_eV": -0.1, "other_saddles_that_slow_it": [{"over_r²SCAN's_highest_eV": {"r²SCAN": -0.06, "HSE06": -0.04, "DD-PBE0": -0.05, "HISS": -0.06}, "imaginary_wavenumber_cm⁻¹": 105, "zero-point_change_eV": 0.0, "prefactor_THz": {"100 °C": 3.0, "250 °C": 3.1, "400 °C": 3.2}}], "rates": {"100 °C": {"prefactor_THz": 260.0, "log10_of_the_rate_per_second": {"r²SCAN": 1.4, "HSE06": 2.1, "DD-PBE0": 2.2, "HISS": 1.9, "HSE06, relaxed": 1.8}, "range_in_decades": 0.8, "H's_rate_over_D's": 1.0}, "250 °C": {"prefactor_THz": 120.0, "log10_of_the_rate_per_second": {"r²SCAN": 4.6, "HSE06": 5.1, "DD-PBE0": 5.2, "HISS": 4.9, "HSE06, relaxed": 4.9}, "range_in_decades": 0.6, "H's_rate_over_D's": 1.0}, "400 °C": {"prefactor_THz": 76.0, "log10_of_the_rate_per_second": {"r²SCAN": 6.3, "HSE06": 6.7, "DD-PBE0": 6.8, "HISS": 6.6, "HSE06, relaxed": 6.6}, "range_in_decades": 0.4, "H's_rate_over_D's": 1.0}}, "notes": ["Its rates, and H's over D's (in r²SCAN), count the other saddle given too, while the barrier and the prefactor beside them are those of r²SCAN's highest alone. A height over it is from single points at both saddles, as the search left them, with spin tested only at a narrow gap. Relaxed HSE06 takes HSE06's."]}, {"hop": "the proton moves to another O", "saddles_on_the_way": 2, "H_moves_Å": [2.58], "film's_change": {"furthest_move": "Mg by 0.92 Å", "move_over_0.5_Å": "1 Mg", "bonds_broken": "1 Mg–O", "bonds_made": "1 Mg–O"}, "saddle": {"its_unstable_mode_moves_most": "H", "hydrogen": [{"nearest_O_Å": 1.251, "next_O_Å": 1.26, "between_those_O_Å": 2.44, "nearest_O's_metals": "In at 2.17 Å (5 O), In at 2.23 Å (6 O), In at 2.30 Å (6 O)", "Bader_charge_e": 0.6}], "atoms_within_3.5_Å_of_the_moving_H_xyz": "H 0.00 0.00 0.00; O 0.45 -0.38 -1.10; O -0.12 0.82 0.95; In 1.47 1.53 -0.34; O -0.40 2.32 -1.39; Ga -0.37 -2.14 1.70; Mg -1.22 2.45 0.68; In -0.88 0.51 -2.66; O 2.76 0.21 0.82; O -2.03 -1.40 1.50; O -2.57 -0.10 -1.51; O 0.63 -2.90 0.47; In 2.39 -1.05 -1.78; Ga -2.89 -1.29 -0.15; O 0.60 -1.07 2.97; In -0.15 1.02 3.12; Ga 2.38 -0.75 2.37", "imaginary_wavenumber_cm⁻¹": 1311}, "end": {"hydrogen_is": "a hydroxyl", "hydrogen": [{"nearest_O_Å": 0.996, "next_O_Å": 1.68, "between_those_O_Å": 2.64, "nearest_O's_metals": "In at 2.16 Å (5 O), In at 2.25 Å (6 O), In at 2.31 Å (6 O)", "Bader_charge_e": 0.61}]}, "end_over_the_start_eV": {"r²SCAN": 0.15, "HSE06": 0.13, "DD-PBE0": 0.12, "HISS": 0.12, "HSE06, relaxed": 0.14}, "barrier_eV": {"r²SCAN": 0.91, "HSE06": 0.99, "DD-PBE0": 1.04, "HISS": 1.14, "HSE06, relaxed": 1.0}, "barrier's_range_across_methods": {"eV": 0.23, "percent_of_their_mean": 22}, "zero-point_change_eV": -0.14, "rates": {"100 °C": {"prefactor_THz": 1700.0, "log10_of_the_rate_per_second": {"r²SCAN": 3.0, "HSE06": 1.8, "DD-PBE0": 1.2, "HISS": -0.1, "HSE06, relaxed": 1.7}, "range_in_decades": 3.1, "H's_rate_over_D's": 7.6}, "250 °C": {"prefactor_THz": 270.0, "log10_of_the_rate_per_second": {"r²SCAN": 5.7, "HSE06": 4.9, "DD-PBE0": 4.4, "HISS": 3.5, "HSE06, relaxed": 4.8}, "range_in_decades": 2.2, "H's_rate_over_D's": 3.4}, "400 °C": {"prefactor_THz": 130.0, "log10_of_the_rate_per_second": {"r²SCAN": 7.3, "HSE06": 6.7, "DD-PBE0": 6.3, "HISS": 5.6, "HSE06, relaxed": 6.6}, "range_in_decades": 1.7, "H's_rate_over_D's": 2.5}}}]}, {"charge": "−1", "start": {"hydrogen_is": "H on metal", "hydrogen": [{"nearest_O_Å": 2.438, "its_metals": "In at 1.86 Å (4 O), In at 2.17 Å (6 O), In at 2.18 Å (5 O)", "Bader_charge_e": -0.45}]}, "search": "22 relaxations at neighbouring places, 20 NEBs and 25 saddles", "hops": [{"hop": "from H on metal to a hydroxyl", "saddles_on_the_way": 1, "H_moves_Å": [1.61], "film's_change": {"furthest_move": "O by 0.33 Å", "bonds_broken": "1 In–O"}, "saddle": {"its_unstable_mode_moves_most": "H", "hydrogen": [{"nearest_O_Å": 1.464, "its_metals": "In at 1.96 Å (4 O), In at 2.30 Å (6 O)", "Bader_charge_e": -0.11}], "atoms_within_3.5_Å_of_the_moving_H_xyz": "H 0.00 0.00 0.00; O -1.17 -0.05 0.88; In 0.46 0.75 -1.75; In 0.49 1.60 1.58; In 2.08 -1.50 -0.49; O -1.57 1.47 -1.51; Mg -2.56 -0.29 -0.76; O 0.89 -2.39 1.02; In -1.37 -2.19 1.37; O 2.23 -0.37 -2.31; O 1.96 0.39 2.64; O -1.12 2.97 1.07; O 1.95 2.72 0.20; O -2.47 -2.31 -0.47; Mg 1.37 -1.52 2.76", "imaginary_wavenumber_cm⁻¹": 1187}, "end": {"hydrogen_is": "a hydroxyl", "hydrogen": [{"nearest_O_Å": 0.979, "next_O_Å": 2.69, "between_those_O_Å": 2.87, "nearest_O's_metals": "Mg at 2.06 Å (5 O), In at 2.17 Å (6 O), In at 2.31 Å (5 O)", "Bader_charge_e": 0.48}], "trapped_electrons": {"of_the_highest_filled_level": "In with 4 O has 16% (and gains 0.63 e), In with 5 O has 10% (and gains 0.39 e)", "closest_of_those_metals": "In–In at 3.18 Å, against 3.48 in the perfect film"}}, "end_over_the_start_eV": {"r²SCAN": -0.24, "HSE06": -0.38, "DD-PBE0": -0.36, "HISS": -0.29, "HSE06, relaxed": -0.38}, "barrier_eV": {"r²SCAN": 0.63, "HSE06": 0.64, "DD-PBE0": 0.7, "HISS": 0.82, "HSE06, relaxed": 0.65}, "barrier's_range_across_methods": {"eV": 0.2, "percent_of_their_mean": 29}, "repeats": [{"method": "Exact exchange with RPA correlation in our DFT code, on r²SCAN's orbitals, with a screening cutoff of 200 eV and at the same k-point and structures. The program warns of so coarse a mesh, but in one InGaZnO₄ cell a 2×2×2 one moved a level and two barriers by under 0.01 eV (about 1% of a barrier).", "barrier_eV": 0.77}], "zero-point_change_eV": -0.08, "rates": {"100 °C": {"prefactor_THz": 420.0, "log10_of_the_rate_per_second": {"r²SCAN": 6.1, "HSE06": 5.9, "DD-PBE0": 5.2, "HISS": 3.5, "HSE06, relaxed": 5.9}, "range_in_decades": 2.7, "H's_rate_over_D's": 3.3}, "250 °C": {"prefactor_THz": 160.0, "log10_of_the_rate_per_second": {"r²SCAN": 8.2, "HSE06": 8.0, "DD-PBE0": 7.5, "HISS": 6.3, "HSE06, relaxed": 8.0}, "range_in_decades": 1.9, "H's_rate_over_D's": 2.0}, "400 °C": {"prefactor_THz": 110.0, "log10_of_the_rate_per_second": {"r²SCAN": 9.3, "HSE06": 9.2, "DD-PBE0": 8.8, "HISS": 7.9, "HSE06, relaxed": 9.2}, "range_in_decades": 1.5, "H's_rate_over_D's": 1.7}}}, {"hop": "H moves among the metals", "saddles_on_the_way": 2, "H_moves_Å": [2.59], "film's_change": {"furthest_move": "O by 2.13 Å", "move_over_0.5_Å": "5 O and 2 Mg", "bonds_broken": "2 In–O and 3 Mg–O", "bonds_made": "3 In–O and 1 Mg–O"}, "saddle": {"its_unstable_mode_moves_most": "O", "hydrogen": [{"nearest_O_Å": 2.592, "its_metals": "In at 1.91 Å (4 O), Mg at 2.01 Å (3 O)", "Bader_charge_e": -0.6}], "moving_O's_metals": "In at 2.15 Å (6 O), Mg at 2.21 Å (5 O), In at 2.34 Å (6 O)", "atoms_within_3.5_Å_of_the_moving_O_xyz": "O 0.00 0.00 0.00; In 1.08 1.51 1.08; Mg -1.74 -0.21 -1.34; In -0.58 -2.14 0.75; H 0.43 -1.25 -2.23; In 0.98 0.57 -2.44; O -0.89 1.48 -2.17; In -1.98 1.67 1.17; O -0.49 1.22 2.57; O -1.70 -2.19 -1.02; O 1.64 -2.46 0.42; O -0.47 2.98 0.48; O -3.11 0.52 -0.13; O 0.11 -1.72 2.68; Mg 2.13 -1.61 2.17; O 2.66 0.32 2.17; In 2.81 -1.69 -1.09", "imaginary_wavenumber_cm⁻¹": 110}, "end": {"hydrogen_is": "H on metal", "hydrogen": [{"nearest_O_Å": 2.568, "its_metals": "Mg at 1.91 Å (4 O), In at 1.96 Å (5 O), Mg at 2.21 Å (4 O)", "Bader_charge_e": -0.68}]}, "end_over_the_start_eV": {"r²SCAN": 0.16, "HSE06": 0.11, "DD-PBE0": 0.06, "HISS": 0.03, "HSE06, relaxed": 0.11}, "barrier_eV": {"r²SCAN": 0.95, "HSE06": 0.97, "DD-PBE0": 0.97, "HISS": 1.02, "HSE06, relaxed": 0.96}, "barrier's_range_across_methods": {"eV": 0.07, "percent_of_their_mean": 7}, "zero-point_change_eV": -0.02, "rates": {"100 °C": {"prefactor_THz": 150.0, "log10_of_the_rate_per_second": {"r²SCAN": 1.4, "HSE06": 1.1, "DD-PBE0": 1.1, "HISS": 0.4, "HSE06, relaxed": 1.1}, "range_in_decades": 1.0, "H's_rate_over_D's": 1.0}, "250 °C": {"prefactor_THz": 150.0, "log10_of_the_rate_per_second": {"r²SCAN": 5.1, "HSE06": 4.9, "DD-PBE0": 4.8, "HISS": 4.4, "HSE06, relaxed": 4.9}, "range_in_decades": 0.7, "H's_rate_over_D's": 1.0}, "400 °C": {"prefactor_THz": 150.0, "log10_of_the_rate_per_second": {"r²SCAN": 7.1, "HSE06": 6.9, "DD-PBE0": 6.9, "HISS": 6.6, "HSE06, relaxed": 7.0}, "range_in_decades": 0.5, "H's_rate_over_D's": 1.0}}}]}], "note_on_the_runs": "A run of rough relaxations has up to four, with the time of all and the steps of the longest.", "run_times": ["rough r²SCAN relaxations of a search, in our DFT code, 10 runs (155 atoms): 242 to 1,082 s each on 4 vCPUs (AMD EPYC, Intel Xeon).", "rough r²SCAN bands, with their saddles and descents, in our DFT code, 53 runs (155 atoms): 206 to 7,494 s each on 4 vCPUs (AMD EPYC, Intel Xeon).", "r²SCAN saddle search and single point, in our DFT code, 5 runs (155 atoms): 233 to 482 s each on 8 vCPUs (AMD EPYC, Intel Xeon).", "single points in HSE06, DD-PBE0, HISS, with the search for lower states, in our DFT code, 9 runs (155 atoms): 520 to 1,245 s each on 16 vCPUs (AMD EPYC, Intel Xeon).", "HSE06 saddle search and single point, in our DFT code, 5 runs (155 atoms): 412 to 854 s each on 16 vCPUs (AMD EPYC, Intel Xeon).", "r²SCAN relaxation and single point, in our DFT code, 5 runs (155 atoms): 200 to 407 s each on 8 vCPUs (AMD EPYC, Intel Xeon).", "HSE06 relaxation and single point, in our DFT code, 5 runs (155 atoms): 331 to 1,214 s each on 16 vCPUs (AMD EPYC, Intel Xeon).", "the whole cell's rough r²SCAN force constants, by finite differences, in our DFT code, 8 runs (155 atoms): 156 to 195 s each on one H100.", "single point with r²SCAN, then the RPA, in our DFT code, 4 runs (155 atoms): 69 to 70 s each on one H100.", "single points in HSE06, DD-PBE0, HISS, with the search for lower states, in our DFT code (155 atoms): 39 s on one H100.", "single points in r²SCAN, HSE06, DD-PBE0, HISS, with the search for lower states, in our DFT code, 2 runs (155 atoms): 39 to 43 s each on one H100."]}